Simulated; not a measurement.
{"formula": "BiAsO4", "space_group": "P2_1/c", "property": "band gap", "method": {"name": "HSE06, without phonons or spin–orbit coupling, but for the values that name the coupling", "program": "dft", "known_error": "In our tests on 56 compounds of Tl, Pb or Bi, HSE06 without spin–orbit coupling missed the measured gap by 0.5 eV on average, and was usually too wide."}, "notes": ["HSE06's band edges were sought on its k-mesh, at points where the ground state's bands lie at or near their edges, and where its own levels pointed to a narrower gap. So a place that symmetry doesn't fix is usually taken from those bands, and is only rough.", "The change that spin–orbit coupling makes to the gap is from HSE06 made self-consistent with it.", "In our tests on 16 gaps under 4 eV, HSE06 with the coupling was 0.2 eV narrower than measured on average, and it can be 1 eV narrower in an ionic crystal.", "Coordinates of k are in the reciprocal axes of the conventional cell."], "values": {"band_gap_eV": 4.82, "gap_type": "indirect", "valence_top_at": "zone-boundary point k = (0.5, 0, 0)", "conduction_bottom_at": "zone-boundary point k = (0.5, 0.5, 0)", "least_direct_gap_eV": 4.94, "least_direct_gap_at": "near k = (0.5, 0.41, 0)", "band_gap_with_spin_orbit_eV": 4.31, "least_direct_gap_with_spin_orbit_eV": 4.42}, "structure": {"cell": {"a": 6.744, "b": 7.206, "c": 8.301, "beta": 126.66}, "sites": [["Bi", "4e", 0.1971, 0.1323, 0.2824], ["As", "4e", 0.3137, 0.6636, 0.202], ["O", "4e", 0.1347, 0.6433, 0.6124], ["O", "4e", 0.1629, 0.5035, 0.2372], ["O", "4e", 0.3599, 0.6018, 0.0267], ["O", "4e", 0.3878, 0.2076, 0.1084]], "relaxed_in": "r²SCAN", "starting_structure": "a measured one from the Crystallography Open Database"}, "ground_state": {"method": "r²SCAN", "program": "dft", "energy_above_hull_meV_per_atom": 0, "band_gap_eV": 3.95, "band_gap_with_spin_orbit_eV": 3.47, "magnetic_order": "none"}, "run_times": {"this_property": ["HSE06 single point with band energies, 2 runs (24 atoms): 20 s (12 k-points, bands at 4 k-points) and 23 s (20 k-points, bands at 5 k-points) on 16 vCPUs (AMD EPYC).", "HSE06+SOC single point with band energies (24 atoms, 12 k-points, bands at 4 k-points): 1.7 min on 32 vCPUs (AMD EPYC).", "Together these used 66 vCPU-minutes."]}}